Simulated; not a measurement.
{"formula": "SrIr2O6", "space_group": "P-31m", "property": "band gap", "method": {"name": "HSE06, without phonons or spin–orbit coupling", "program": "dft", "known_error": "In our one test on a magnet of a 4d or 5d metal HSE06's gap was about 2 eV wider than the measured one, and in 44 magnetic insulators of 3d metals it missed by 0.7 eV on average."}, "notes": ["Whether the gap is direct is judged in the zone of the magnetic cell, which is twice as large as the crystal's primitive cell and folds its bands.", "HSE06 with spin–orbit coupling isn't set up here for magnets.", "Spin–orbit coupling, which is left out, may change this gap.", "An atomic sphere holds only a third to three quarters of a 4d or 5d ion's spin.", "The remaining notes are on the crystal's structure and ground state.", "The ground state's two gaps alone don't show whether spin–orbit coupling has inverted the bands.", "The magnetic orders were compared without spin–orbit coupling, which is strong on Ir, and can change which is lowest.", "r²SCAN can choose the wrong magnetic order, or give one to a crystal that really has none."], "caution": "Some of these results are doubtful; see the notes after them.", "structure": {"cell": {"a": 5.246, "c": 5.305}, "sites": [["Sr", "1a", 0, 0, 0], ["Ir", "2d", "1/3", "2/3", 0.5], ["O", "6k", 0.3708, 0, 0.3025]], "relaxed_in": "r²SCAN", "starting_structure": "a calculated one, made by putting other elements into a structure from the Materials Project or the Crystallography Open Database and relaxing it with the learned potential PET-OMat"}, "values": {"band_gap_eV": 1.35, "gap_type": "indirect, but nearly direct", "least_direct_gap_eV": 1.37, "band_gap_with_spin_orbit_eV": null, "sizes_of_the_largest_moments_within_atomic_spheres_μB": {"Ir": 0.82, "O": 0.26}}, "ground_state": {"method": "r²SCAN", "program": "dft", "energy_above_hull_meV_per_atom": 13, "band_gap_eV": 0.32, "band_gap_with_spin_orbit_eV": 0.13, "magnetic_order": "antiferromagnetic", "kind_of_order_is_decided_in_this_method": false}, "notes_on_the_results": {"notes": ["HSE06 can hold up moments and open a false gap in a compound of a 4d or 5d metal that is really a metal, as many ruthenates and molybdates are.", "The remaining notes are on the crystal's structure and ground state.", "The magnetic order is undecided, since the states that were compared may fill their orbitals differently.", "In its magnetic order, a distortion strains the crystal by up to 1.7% and shifts atoms by up to 0.04 Å, which is averaged out in the structure that is given.", "By the formula's charges, its Ir has four 5d electrons, and in an octahedron spin–orbit coupling usually leaves such an ion with no moment (J = 0). So the real crystal may well have no moments on Ir, and no order of them. In our tests K₂OsBr₆ and Ba₂YIrO₆ kept their moments even with the coupling, though both are really non-magnetic (Warzanowski et al., doi:10.1103/PhysRevB.108.125120, 2023; and Hammerath et al., arXiv:1707.06027, 2017)."]}, "run_times": {"this_property": ["HSE06 single point with band energies (18 atoms, 32 k-points, bands at 5 k-points, spin-polarised): 4.0 min on 16 vCPUs (AMD EPYC)."]}}